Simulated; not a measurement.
{"material": "I4/mmm WSi₂(001) on P6₃/mmc Ta₃AlC₂(0001)", "family": "joints between two conductors", "design": {"substrate": "Ta3AlC2", "film": "WSi2", "fit": 1}, "method": "One abrupt interface between two stoichiometric slabs in vacuum, at 0 K, with the film strained to the substrate. Indices are on the axes of each space group's standard setting. Each crystal was relaxed beforehand in r²SCAN+rVV10 in VASP. The learned potential PET-MAD ranked its faces and endings, and with D3 chose the arrangement, and but for magnetic metals and some other magnets set the film's thinning and inner displacements and each slab's far face, which DFT holds as they are. r²SCAN+rVV10 in our DFT code (PAW, 480 eV, dipole correction) relaxed up to 6 Å on each side of the interface, and the same atoms of each slab alone, for up to three pairs of endings. The values are those of the pair with the highest work of separation less the cost of its two cuts, which is the potential's less what the bare slabs gain in DFT.", "check_against_measurements": {"summary": "The works were compared with published values for 30 pairs. The 6 pairs of solid elements, whose values rest on estimated surface energies, were 0.27 J/m² off (root mean square), but the 24 of a metal on a carbide, nitride or boride, mostly measured as liquid drops and then raised by 28% (the median by which the solid metals' calculated surface energies exceed their liquids' measured surface tensions), were 1.3 J/m² too high on average, and their differences hardly beat predicting none (1.15 against 1.26 J/m²). The work functions of 41 faces, nearly all of elements, were 0.31 eV off, and 0.11 eV too low on average. Works between other compounds, and the distance, are unchecked. About a fifth of the library was added after this comparison: most of its magnets, ordered alloys and semimetals, every crystal of over 24 atoms, and those with Pr, Nd or a noble gas.", "properties": {"work of separation": {"bar": "missed, with an error in a change of 1.18 J/m², against a bar of 0.45 and 1.44 for predicting no change", "least_change_taken_as_resolved": "1.45 J/m²"}, "contact potential": {"bar": "missed, with an error in a change of 0.41 eV, against a bar of 0.30 and 0.82 for predicting no change", "least_change_taken_as_resolved": "0.45 eV"}}}, "warnings": ["Nothing tests how far the two crystals would react in time, or whether this interface could be grown. Other faces, endings or oxygen contents can give very different values."], "substrate": {"formula": "Ta3AlC2", "space_group": "P6_3/mmc", "lattice_lengths_A": [3.081, 3.081, 19.154], "face": "(0001)", "cells_in_the_ending": 1, "outer_planes_before_relaxing": "Ta, C at 1.3 Å, Ta at 2.6 Å", "on_the_relaxed_bare_face": "each element's outermost atom lies at a depth of 0.0 Å for Ta, 1.2 Å for C and 7.3 Å for Al", "bare_work_function_eV": 5.04}, "film": {"formula": "WSi2", "space_group": "I4/mmm", "lattice_lengths_A": [3.204, 3.204, 7.795], "face": "(001)", "cells_in_the_ending": 1, "outer_planes_before_relaxing": "Si, W at 1.3 Å, Si at 2.6 Å", "on_the_relaxed_bare_face": "each element's outermost atom lies at a depth of 0.0 Å for Si and 1.3 Å for W", "note": "The lattice lengths are the unstrained crystal's, and the bare levels the strained film's.", "bare_work_function_eV": 4.65}, "fit": "5 cells of WSi₂(001) on 6 of Ta₃AlC₂(0001), with [100] along [11-20], in 49.3 Å² and 117 atoms; the film is strained by +0.0% and −3.8% in the plane and +0.8% along its normal", "values": {"work_of_separation_J_per_m2": 4.89, "shortest_distance_across_A": 2.42, "contact_potential_eV": -0.4}, "standard_errors": {}, "definitions": {"work_of_separation_J_per_m2": "The energy to part the interface into two relaxed slabs, with the film still strained.", "shortest_distance_across_A": "The shortest distance between an atom of the substrate and one of the film.", "contact_potential_eV": "The film's work function less the substrate's, on the bare faces that join."}, "search": ["the learned potential PET-MAD, with D3's dispersion, relaxed 32 placings of 2 pairs of endings, and has a work of separation of 4.91 J/m² for this one", "Ta₃AlC₂ ends, before relaxing and in one cell of its face, in Ta, C at 1.3 Å, Ta at 2.6 Å", "WSi₂ ends, before relaxing and in one cell of its face, in Si, W at 1.3 Å, Si at 2.6 Å"], "other_endings": [], "bonding": "shortest distance across 2.42 Å (Si–Ta, the film's atom first); contacts within 1.17 times their covalent radii and 0.7 Å of both atoms' shortest: Si–Ta 24.3 per nm² at 2.42–3.01 Å, W–Ta 2.0 per nm² at 3.40 Å", "structure": {"cell_A": [[3.081, 0.0, 0.0], [0.0, 16.011, 0.0], [0.0, 0.0, 43.2]], "symbols": "Al Ta C Ta C Ta Al Ta C Ta C Ta Al Ta C Ta C Ta Al Ta C Ta C Ta Al Ta C Ta C Ta Al Ta C Ta C Ta Al Ta C Ta C Ta Al Ta C Ta C Ta Al Ta C Ta C Ta Al Ta C Ta C Ta Al Ta C Ta C Ta Al Ta C Ta C Ta Si W Si Si W Si Si W Si Si W Si Si W Si Si W Si Si W Si Si W Si Si W Si Si W Si Si W Si Si W Si Si W Si Si W Si Si W Si", "substrate_atoms": 72, "positions_from_the_learned_potential_A": [[0.0, 16.0, 6.94], [3.08, 1.78, 9.14], [1.54, 0.89, 10.38], [0.0, 0.0, 11.69], [3.08, 1.78, 13.0], [1.54, 0.89, 14.27], [0.0, 0.0, 16.48], [1.54, 0.89, 18.7], [0.0, 1.8, 19.92], [0.0, 0.0, 21.16], [1.54, 0.87, 22.45], [0.0, 1.63, 23.71], [1.54, 2.66, 6.94], [1.54, 4.45, 9.14], [3.08, 3.56, 10.38], [1.54, 2.67, 11.69], [1.54, 4.45, 13.0], [3.08, 3.56, 14.27], [1.54, 2.67, 16.48], [3.08, 3.56, 18.7], [1.54, 4.47, 19.96], [1.54, 2.69, 21.22], [0.0, 3.5, 22.59], [1.54, 4.32, 23.91], [0.0, 5.33, 6.94], [3.08, 7.12, 9.14], [1.54, 6.23, 10.38], [3.08, 5.34, 11.69], [3.08, 7.12, 13.0], [1.54, 6.23, 14.27], [3.08, 5.34, 16.48], [1.54, 6.23, 18.7], [0.0, 7.11, 19.99], [0.0, 5.34, 21.33], [1.54, 6.18, 22.68], [3.08, 7.12, 23.92], [1.54, 8.0, 6.94], [1.54, 9.79, 9.14], [3.08, 8.89, 10.38], [1.54, 8.01, 11.69], [1.54, 9.78, 13.0], [0.0, 8.89, 14.27], [1.54, 8.01, 16.48], [0.0, 8.89, 18.7], [1.54, 9.77, 19.97], [1.54, 7.99, 21.33], [0.0, 8.91, 22.62], [1.54, 9.86, 23.92], [0.0, 10.67, 6.94], [3.08, 12.45, 9.14], [1.54, 11.56, 10.38], [0.0, 10.67, 11.69], [3.08, 12.45, 13.0], [1.54, 11.56, 14.27], [0.0, 10.67, 16.48], [1.54, 11.56, 18.7], [0.0, 12.43, 19.93], [0.01, 10.66, 21.29], [1.54, 11.59, 22.58], [3.08, 12.59, 23.72], [1.54, 13.34, 6.94], [1.54, 15.12, 9.14], [3.08, 14.23, 10.38], [1.54, 13.34, 11.69], [1.54, 15.12, 13.0], [0.0, 14.23, 14.27], [1.54, 13.34, 16.48], [0.0, 14.23, 18.7], [1.54, 15.11, 19.9], [1.54, 13.33, 21.19], [0.0, 14.28, 22.42], [1.54, 15.11, 23.73], [3.08, 5.48, 36.26], [1.54, 7.08, 34.92], [3.08, 5.48, 33.68], [1.54, 7.08, 32.36], [3.08, 5.48, 31.06], [1.54, 7.08, 29.77], [3.08, 5.54, 28.48], [1.54, 7.08, 27.15], [3.08, 5.37, 25.87], [3.08, 2.28, 36.26], [1.54, 3.88, 34.92], [3.08, 2.28, 33.68], [1.54, 3.88, 32.36], [3.08, 2.28, 31.06], [1.54, 3.88, 29.79], [3.08, 2.27, 28.43], [1.54, 3.96, 27.27], [3.08, 2.66, 25.89], [3.08, 15.08, 36.26], [1.54, 0.68, 34.92], [3.08, 15.08, 33.68], [1.54, 0.68, 32.36], [3.08, 15.09, 31.06], [1.54, 0.67, 29.72], [3.08, 15.08, 28.31], [1.54, 0.74, 27.03], [3.08, 15.1, 25.78], [3.08, 11.88, 36.26], [1.54, 13.48, 34.92], [3.08, 11.88, 33.68], [1.54, 13.49, 32.36], [3.08, 11.89, 31.06], [1.54, 13.49, 29.72], [3.08, 11.9, 28.42], [1.54, 13.42, 27.02], [3.07, 11.47, 25.86], [3.08, 8.68, 36.26], [1.54, 10.28, 34.92], [3.08, 8.68, 33.68], [1.54, 10.28, 32.36], [3.08, 8.68, 31.06], [1.54, 10.28, 29.79], [3.08, 8.62, 28.48], [1.54, 10.21, 27.27], [3.08, 8.79, 25.9]], "relaxed_positions_A": [[0.0, 16.0, 6.94], [3.08, 1.78, 9.14], [1.54, 0.89, 10.38], [0.0, 0.0, 11.69], [3.08, 1.78, 13.0], [1.54, 0.89, 14.27], [0.0, 0.0, 16.48], [1.54, 0.89, 18.7], [-0.0, 1.79, 19.94], [-0.0, 0.0, 21.22], [1.54, 0.87, 22.5], [-0.0, 1.67, 23.73], [1.54, 2.66, 6.94], [1.54, 4.45, 9.14], [3.08, 3.56, 10.38], [1.54, 2.67, 11.69], [1.54, 4.45, 13.0], [3.08, 3.56, 14.27], [1.54, 2.67, 16.48], [3.08, 3.56, 18.7], [1.54, 4.46, 19.97], [1.54, 2.67, 21.26], [-0.0, 3.52, 22.59], [1.54, 4.37, 23.93], [0.0, 5.33, 6.94], [3.08, 7.12, 9.14], [1.54, 6.23, 10.38], [3.08, 5.34, 11.69], [3.08, 7.12, 13.0], [1.54, 6.23, 14.27], [3.08, 5.34, 16.48], [1.54, 6.23, 18.7], [-0.0, 7.12, 19.99], [-0.0, 5.34, 21.33], [1.54, 6.2, 22.69], [3.08, 7.13, 23.94], [1.54, 8.0, 6.94], [1.54, 9.79, 9.14], [3.08, 8.89, 10.38], [1.54, 8.01, 11.69], [1.54, 9.78, 13.0], [0.0, 8.89, 14.27], [1.54, 8.01, 16.48], [0.0, 8.89, 18.7], [1.54, 9.77, 19.97], [1.54, 8.0, 21.31], [-0.0, 8.92, 22.63], [1.54, 9.86, 23.94], [0.0, 10.67, 6.94], [3.08, 12.45, 9.14], [1.54, 11.56, 10.38], [0.0, 10.67, 11.69], [3.08, 12.45, 13.0], [1.54, 11.56, 14.27], [0.0, 10.67, 16.48], [1.54, 11.56, 18.7], [0.0, 12.44, 19.94], [-0.0, 10.67, 21.28], [1.54, 11.58, 22.58], [3.08, 12.55, 23.75], [1.54, 13.34, 6.94], [1.54, 15.12, 9.14], [3.08, 14.23, 10.38], [1.54, 13.34, 11.69], [1.54, 15.12, 13.0], [0.0, 14.23, 14.27], [1.54, 13.34, 16.48], [0.0, 14.23, 18.7], [1.54, 15.12, 19.92], [1.54, 13.34, 21.21], [-0.0, 14.26, 22.47], [1.54, 15.11, 23.76], [3.08, 5.45, 36.35], [1.54, 7.05, 35.02], [3.08, 5.45, 33.77], [1.54, 7.05, 32.46], [3.08, 5.45, 31.15], [1.54, 7.05, 29.84], [3.08, 5.51, 28.54], [1.54, 7.05, 27.17], [3.08, 5.34, 25.93], [3.08, 2.25, 36.35], [1.54, 3.85, 35.02], [3.08, 2.25, 33.77], [1.54, 3.85, 32.46], [3.08, 2.25, 31.15], [1.54, 3.85, 29.86], [3.08, 2.25, 28.51], [1.54, 3.93, 27.32], [3.08, 2.58, 25.97], [3.08, 15.06, 36.35], [1.54, 0.65, 35.02], [3.08, 15.06, 33.77], [1.54, 0.65, 32.46], [3.08, 15.06, 31.15], [1.54, 0.63, 29.79], [3.08, 15.06, 28.43], [1.54, 0.69, 27.14], [3.08, 15.08, 25.86], [3.08, 11.85, 36.35], [1.54, 13.46, 35.02], [3.08, 11.85, 33.77], [1.54, 13.46, 32.46], [3.08, 11.86, 31.15], [1.54, 13.47, 29.79], [3.08, 11.88, 28.5], [1.54, 13.42, 27.12], [3.08, 11.49, 25.94], [3.08, 8.65, 36.35], [1.54, 10.25, 35.02], [3.08, 8.65, 33.77], [1.54, 10.26, 32.46], [3.08, 8.66, 31.15], [1.54, 10.26, 29.86], [3.08, 8.6, 28.55], [1.54, 10.19, 27.32], [3.08, 8.78, 25.95]], "largest_force_eV_per_A": 0.054}, "run_times": ["structure search with the learned potential PET-MAD and D3 (117 atoms): 113 s on 16 vCPUs (Intel Xeon).", "r²SCAN+rVV10 relaxation of a slab in our DFT code, 3 runs (45 to 117 atoms): 89 to 300 s each on 16 vCPUs (AMD EPYC).", "r²SCAN+rVV10 single point of a slab in our DFT code, 3 runs (45 to 117 atoms): 20 to 469 s each on 16 vCPUs (AMD EPYC, Intel Xeon)."]}